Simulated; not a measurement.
{"formula": "PdSbSe3", "space_group": "P2_1/m", "property": "plasma frequency and Fermi velocity", "method": {"name": "r²SCAN+rVV10", "program": "The DFT code and BoltzTraP2 26.3.1", "known_error": "In our tests on 28 metals, its plasma frequencies missed the measured ones by 13% in the median and were mostly too high, most of all in the magnets Fe and FeSn, at 1.7 and 2.6 times the measured."}, "notes": ["BoltzTraP2 interpolated the bands from 1776 irreducible k-points. The sums over the Fermi surface are at 300 K, without spin–orbit coupling. The plasma frequency is Drude's, unscreened. All electrons are taken to have one mean free path λ, which isn't calculated. Correlations that make electrons heavier are left out."], "values": {"plasma_frequency_eV": 2.78, "rms_fermi_velocity_1e5_m_per_s": 3.13, "resistivity_times_mean_free_path_1e-16_ohm_m2": 21.5, "lowest_plasma_frequency_eV": 2.42, "highest_plasma_frequency_eV": 3.14, "resistivity_times_mean_free_path_along_best_axis_1e-16_ohm_m2": 16.8, "resistivity_times_mean_free_path_along_worst_axis_1e-16_ohm_m2": 27.1}, "structure": {"cell": {"a": 6.611, "b": 3.839, "c": 9.12, "beta": 90.69}, "sites": [["Pd", "2e", 0.0805, 0.25, 0.3173], ["Sb", "2e", 0.4133, 0.25, 0.6927], ["Se", "2e", 0.0754, 0.25, 0.837], ["Se", "2e", 0.3917, 0.25, 0.1526], ["Se", "2e", 0.7941, 0.25, 0.5074]], "relaxed_in": "r²SCAN+rVV10", "starting_structure": "a calculated one from the Alexandria database"}, "ground_state": {"method": "r²SCAN+rVV10", "program": "dft", "energy_above_hull_meV_per_atom": 71, "magnetic_order": "none"}, "notes_on_the_results": {"notes": ["The plasma frequency is 3.14 eV at 12° from [101], 2.73 along b and 2.42 at 6° from [10−1], with a root mean square of 2.78. On their own k-mesh, these sums have 0.70 states per eV and atom at the Fermi level.", "The resistivity times λ is 16.8 × 10⁻¹⁶ Ω m² at 6° from [101], 23.2 along b and 27.1 at 12° from [10−1], with a harmonic mean of 21.5."]}, "run_times": {"this_property": ["r²SCAN+rVV10 single point with band energies, 8 runs (10 atoms, 180 k-points): from 10 s (bands at 95 k-points) to 48 s (bands at 888 k-points) on 16 vCPUs, summing to 3.1 min.", "BoltzTraP2, band interpolation and Boltzmann transport, 4 runs (10 atoms, 5 bands): from 2 s (234 irreducible k-points) to 17 s (1,776 irreducible k-points) on 4 vCPUs (AMD EPYC), summing to 26 s.", "Together these used 51 vCPU-minutes."]}}